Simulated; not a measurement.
{"formula": "CuI", "space_group": "F-43m", "property": "the elastic constants, and the bulk, shear and Young's moduli", "method": {"name": "small strains, starting from the crystal as relaxed in revPBE", "program": "our DFT code", "run_in": "revPBE", "as_run": ["Our DFT code strained the relaxed crystal, in revPBE."], "in_general": "The cell is strained slightly along each independent direction, its atoms are relaxed, and the elastic constants are read from the stresses, in the ground state's own method and magnetic order. The moduli are Hill's means for a dense polycrystal at 0 K. They say how a perfect crystal gives at first, and nothing of when it yields or breaks. Our DFT code, VASP or ABINIT gives the forces and stresses, and our own scripts fit the constants to them. Outside our DFT code they also relax the atoms, and they correct VASP's stress for its cutoff."}, "notes": ["Our DFT code strained the relaxed crystal, in revPBE."], "values": {"bulk_modulus_in_GPa": 33, "shear_modulus_in_GPa": 14, "Young's_modulus_in_GPa": 38}, "structure": {"cell": {"a": 6.161}, "sites": [["Cu", "4a", 0, 0, 0], ["I", "4c", 0.25, 0.25, 0.25]], "relaxed_in": "revPBE", "starting_structure": "a measured one from the Crystallography Open Database"}, "notes_on_the_results": {"notes": ["Elastic constants in GPa (atoms relaxed under strains of about 1%): C₁₁ = 44.2, C₁₂ = 27.3, C₄₄ = 20.5.", "A polycrystal, by Hill's mean: bulk modulus 32.9 GPa, shear modulus 14.4 GPa, Young's modulus 37.7 GPa, Poisson's ratio 0.31."]}, "run_times": {"this_calculation": ["Our DFT code, revPBE relaxation in a fixed cell for the elastic constants, 2 runs (2 atoms, 7×7×7 k-mesh, 3 steps): 6 s each on 4 vCPUs (Intel Xeon)."]}}